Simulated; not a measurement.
{"formula": "MnCu3Zn6", "space_group": "P2_1/m", "property": "magnetic ground state among collinear orders", "method": {"name": "r²SCAN", "program": "dft", "known_error": "On metals of V to Ni other than oxides and halides in our tests, it told rightly whether a magnet has a net moment or is an antiferromagnet in 82 of 96, made strong magnets' net moments 14% too large on average, and gave moments to 13 of 22 that have no magnetic order. Its competing phases and elements may have used any of our builds. Put on one zero, their energies agreed within 0.13 meV per atom in nine of ten, but about one magnetic run in fifty ended in another state."}, "notes": ["The moments are spins alone, and a site's is that within a sphere whose radius is about 0.4 of its atom's shortest bond.", "Plain r²SCAN's moments in the antiferromagnetic metals that we tested were about right where the measured ones are large, but 1 to 2 μB too high where those are about 2 μB or less. Plain r²SCAN also gives moments, small or large, to many metals that have no magnetic order."], "caution": "Some of these results are doubtful; see the notes after them.", "structure": {"cell": {"a": 7.057, "b": 4.262, "c": 9.287, "beta": 110.61}, "sites": [["Mn", "2e", 0.1015, 0.25, 0.068], ["Cu", "2e", 0.2989, 0.25, 0.868], ["Cu", "2e", 0.7033, 0.25, 0.4648], ["Cu", "2e", 0.9028, 0.25, 0.2682], ["Zn", "2e", 0.1044, 0.25, 0.5697], ["Zn", "2e", 0.3003, 0.25, 0.3721], ["Zn", "2e", 0.5028, 0.25, 0.6683], ["Zn", "2e", 0.5113, 0.25, 0.1708], ["Zn", "2e", 0.6963, 0.25, 0.9732], ["Zn", "2e", 0.9084, 0.25, 0.7622]], "relaxed_in": "r²SCAN", "starting_structure": "a calculated one from the Alexandria database"}, "values": {"magnetic_order": "antiferromagnetic", "kind_of_order_is_decided_in_this_method": true, "net_moment_μB_per_formula_unit": 0.0, "site_moments_μB": {"Mn": [3.74, -3.74]}, "list_of_orders": [{"order": "the ground state's order (spins opposed in all of the Mn–Mn pairs at 2.73 Å, none at 6.47 Å and all at 8.15 Å)", "energy_meV_per_magnetic_atom": -61}, {"order": "spins opposed in all of the Mn–Mn pairs at 2.73 Å, none at 6.47 Å and none at 8.15 Å", "energy_meV_per_magnetic_atom": -55}, {"order": "spins opposed in all of the Mn–Mn pairs at 2.73 Å, all at 6.47 Å and none at 8.15 Å", "energy_meV_per_magnetic_atom": -34}, {"order": "spins opposed in none of the Mn–Mn pairs at 2.73 Å, all at 6.47 Å and all at 8.15 Å", "energy_meV_per_magnetic_atom": -5.1}, {"order": "parallel spins", "energy_meV_per_magnetic_atom": 0}]}, "ground_state": {"method": "r²SCAN", "program": "dft", "energy_above_hull_meV_per_atom": 37}, "notes_on_the_results": {"notes": ["By their coarse meshes of k-points, the list's energies can be several meV off.", "Spins are opposed in all of the Mn–Mn pairs at 2.63 Å. The spins form (101) layers 1.5 to 3.0 Å apart, two up and two down.", "This is the lowest state found from ten collinear starts. The list's distances and energies, per Mn, are from rougher runs with fewer k-points, on the structure relaxed from parallel spins. With the two compared states relaxed and with the full k-points, this state lies 74 meV per Mn below parallel spins. The list leaves out further states, from −4.2 up."]}}